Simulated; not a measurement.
{"formula": "KBSe4", "space_group": "C2/c", "property": "refractive index and optical absorption", "method": {"name": "r²SCAN+rVV10 by independent particles, moved to HSE06's gap, without excitons, local fields, phonons or spin–orbit coupling", "program": "dft", "known_error": "In our tests on 54 crystals with direct gaps over 1.2 eV, it missed the refractive index measured below the gap by 3% on average, while Abbe numbers were about a quarter too high, and absorption near the edge was often only half the measured."}, "notes": ["The onsets share the error of HSE06's gap. In our tests on 150 semiconductors to which it gave 1 to 4 eV, HSE06 missed the measured gap by 0.3 eV on average, and was up to about 1 eV too narrow in ionic ones.", "Coordinates of k are in the reciprocal axes of the conventional cell.", "The remaining notes are on the crystal's structure and ground state.", "The gap in r²SCAN+rVV10 is typically 20 to 30% too narrow, by our tests."], "values": {"refractive_index_at_long_wavelengths": 2.29, "electronic_permittivity": 5.26, "refractive_index_at_589_nm": 2.52, "refractive_index_at_589_nm_by_polarisation": {"at 60° from a": 2.21, "along b": 2.39, "at 28° from c": 2.92}, "birefringence_at_long_wavelengths": 0.515, "birefringence_at_589_nm": 0.716, "abbe_number": null, "onset_of_direct_absorption_at_1_per_μm_eV": 2.2, "onset_above_band_gap_eV": 0.08, "onset_of_direct_absorption_at_10_per_μm_eV": 2.66, "direct_absorption_at_589_nm_per_μm": 0, "efficiency_of_an_ideal_solar_cell_0.5_μm_thick_by_direct_absorption_percent": 16.4}, "structure": {"cell": {"a": 7.373, "b": 14.198, "c": 7.406, "beta": 121.86}, "sites": [["K", "4e", 0, 0.1513, 0.25], ["B", "4e", 0, 0.4632, 0.25], ["Se", "8f", 0.1239, 0.3664, 0.1371], ["Se", "8f", 0.257, 0.4615, 0.9692]], "relaxed_in": "r²SCAN+rVV10", "starting_structure": "a calculated one from the Alexandria database"}, "ground_state": {"method": "r²SCAN+rVV10", "program": "dft", "energy_above_hull_meV_per_atom": 48, "magnetic_order": "none"}, "notes_on_the_results": {"notes": ["Every transition is moved up by 0.67 eV, which makes the least direct gap 2.20 eV, as in HSE06. The band gap in HSE06 is 2.12 eV, and without phonons nothing is absorbed between the two.", "The transition across r²SCAN+rVV10's least direct gap, at a point near k = (0, 0.5, 0), is weak: its Kane energy 2|p|²/m is 0.29 eV, as a mean over polarisations. The first transition at that point whose mean Kane energy is 1 eV or more lies 2.13 eV higher.", "Some polarisation reaches 1 per μm at 2.20 eV, and at 2.49 eV all of them do, a spread of 0.29 eV. The first polarisation lies along a and the last at 55° from c, 68° apart.", "Up to 9 eV, the mean ε₂, smoothed by 0.1 eV, has peaks of 2.3 at 3.3 eV, 7.4 at 4.9 eV and 6.9 at 6.8 eV.", "The mean index rises by 0.3268 from 656 to 486 nm, for an Abbe number of 4.7, which doesn't count, since the crystal absorbs at or near those wavelengths.", "Sunlight (AM1.5G) offers 12.1 mA/cm² above the band gap of 2.12 eV, of which a film 500 nm thick on a mirror, with no reflection at its front, absorbs 9.8 by direct transitions. With only the radiative loss of a perfect absorber with that gap, a film's efficiency would be 16.4%."]}, "run_times": {"this_property": ["HSE06 single point with band energies (12 atoms, 48 k-points, bands at 4 k-points): 38 s on 16 vCPUs (Intel Xeon).", "r²SCAN+rVV10 single point with independent-particle optics (12 atoms, 60 k-points, 135 bands, k·p interpolation between the k-points): 1.7 min on 4 vCPUs (Intel Xeon).", "r²SCAN+rVV10 single point with independent-particle optics (12 atoms, 60 k-points, 1 k-point for the optics, 23 empty bands): 56 s on 4 vCPUs (Intel Xeon).", "Together these used 21 vCPU-minutes."]}}